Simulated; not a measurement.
{"formula": "CaCdSn2Se4", "space_group": "P2/m", "property": "point defect", "of": {"defect": "Cd on Sn's site", "site": ["Sn", "1f", 0, 0.5, 0.5]}, "method": {"name": "r²SCAN+rVV10 supercell at one k-point, searched from several starting structures in PBEsol, corrected for its size, and set against HSE06's band edges", "program": "VASP 6.6.1, with our DFT code for the band edges and the permittivity, and pydefect 0.10.1 for the correction", "known_error": "This sort of defect wasn't checked systematically, but donors' levels deeper than 0.1 eV were 0.4 eV from measured ones on average, and anion vacancies' 0.6 eV; formation energies were 0.5 eV off for Schottky and Frenkel pairs, nearly all in halides, and a like calculation of neutral oxygen vacancies was 0.8 eV off; those tests had no host whose gap r²SCAN closes."}, "notes": ["An electron that might trap itself beside it wasn't sought. Only the nearest neighbours are listed, so longer bonds may be left out.", "The values leave out spin–orbit coupling."], "caution": "Some of these results are doubtful; see the notes after them.", "structure": {"cell": {"a": 7.232, "b": 4.174, "c": 7.271, "beta": 109.65}, "sites": [["Ca", "1a", 0, 0, 0], ["Cd", "1e", 0.5, 0.5, 0], ["Sn", "1f", 0, 0.5, 0.5], ["Sn", "1g", 0.5, 0, 0.5], ["Se", "2m", 0.2599, 0, 0.764], ["Se", "2n", 0.2494, 0.5, 0.2411]], "relaxed_in": "r²SCAN+rVV10", "starting_structure": "a calculated one from the Alexandria database"}, "values": {"host_band_gap_eV": 0.27, "stable_charges": [0], "transition_levels": [], "formation_energy_with_fermi_level_at_valence_band_top_eV": {"0": -0.12}, "formation_energy_with_fermi_level_in_mid_gap_eV": -0.12, "growth_for_these_energies": {"favours_the_defect": "most", "chemical_potentials_from_elements_at_0_K_eV": {"Cd": -0.5, "Sn": 0.0}, "in_equilibrium_with": ["the phases into which the crystal would decompose, in its place", "solid CdSe from the Materials Project", "solid SnSe from the Materials Project"]}}, "ground_state": {"method": "r²SCAN+rVV10", "program": "our DFT code", "energy_above_hull_meV_per_atom": 81, "magnetic_order": "none"}, "notes_on_the_results": {"notes": ["Its formation energy is below zero at every Fermi level, so either the crystal takes up this defect in bulk, or a competing phase that would limit it isn't listed.", "Charges from +2 to −2 were calculated, in a supercell of 48 atoms whose images lie 11.0 Å apart. There, at one mean-value k-point, away from Γ, VASP relaxed 17 defect structures with PBEsol, and then, with r²SCAN+rVV10, the best at each charge that the defect held. A relaxation stops, often at its first step in the second functional, once it is predicted to gain under 4 meV more in the first or 8 meV in the second, and that gain is counted. One that runs out of steps may have up to 50 meV left. The size correction (after Kumagai and Oba) uses a static permittivity of 91 to 124 by axis, from our DFT code's perturbation theory with r²SCAN. That functional gives this crystal next to no gap, so the permittivity is a rough one, from a coarse k-mesh that avoids the points of high symmetry, and with the response to a field in HSE06. Of two sites it is on the one that is lowest at a charge of 0, by 0.26 eV in PBEsol. Its other charges were started only there, and on another site its levels may differ.", "Aligned by the mean electrostatic potential, HSE06's valence-band top lies 0.16 eV below r²SCAN+rVV10's, and its conduction-band bottom 0.14 eV above r²SCAN+rVV10's, whose bands overlap by 0.03 eV with the supercell's settings. Since its bands meet or nearly do, r²SCAN+rVV10's edges needn't be the same states as HSE06's, so whatever rests on them is rough. Unless it is said below, a deep level stays put while those edges move, so its depth changes by that edge's shift.", "The defect is neutral at every Fermi level, with no level in the gap.", "At a charge of 0, it has 6 Se at 2.93 to 2.95 Å, where Sn had 6 Se at 3.02 Å.", "These energies put the crystal 81 meV per atom above its competing phases of other formulas, so it is taken as level with them, which narrows the chemical potentials' range or fixes them.", "With the Fermi level at the valence-band top, the formation energy is 1.92 eV at a charge of −2. By these runs that charge is never stable, and in a larger cell the defect may not keep it.", "No growth is in equilibrium with so unstable a crystal. Its own atoms' chemical potentials are on average 0.08 eV higher than those that are used, and one element's may be many times that, which would shift the formation energies, but not the levels.", "The remaining notes are on the crystal's structure and ground state.", "The ground state's bands, in r²SCAN+rVV10, touch or overlap only slightly, and that functional can close a real gap."]}, "run_times": {"this_property": ["Our DFT code, r²SCAN single point, 2 runs (8 atoms): 12 s (48 k-points) and 30 s (200 k-points) on 4 vCPUs (Intel Xeon).", "Our DFT code, r²SCAN single point with band energies, 2 runs (8 atoms, 120 k-points): 12 s (bands at 193 k-points) and 49 s (bands at 951 k-points) on 16 vCPUs.", "Our DFT code, r²SCAN single point with band energies, 2 runs (8 atoms): 22 s (120 k-points, bands at 10 k-points) and 24 s (96 k-points, bands at 4 k-points) on 4 vCPUs (Intel Xeon).", "Our DFT code, HSE06 single point with band energies, 2 runs (8 atoms, 80 k-points): 1.9 min (bands at 2 k-points) and 3.8 min (bands at 5 k-points) on 16 vCPUs.", "Our DFT code, r²SCAN DFPT permittivity and Born charges with their ground state (8 atoms, 48 k-points): 2.9 min on 16 vCPUs (Intel Xeon).", "Our DFT code, HSE06 DFPT permittivity and Born charges with their ground state (8 atoms, 48 k-points): 14 min on 32 vCPUs (Intel Xeon).", "Our DFT code, r²SCAN DFPT Γ-point phonons with their ground state (8 atoms, 48 k-points): 8.3 min on 16 vCPUs (Intel Xeon).", "pydefect, finite-size charge corrections, 14 runs: 1 to 4 s each on 4 vCPUs (AMD EPYC), summing to 31 s.", "Its runs, timed or not, include those on the perfect crystal, and any on an element, but not those behind its hull of competing phases."]}}